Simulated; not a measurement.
{"formula": "CsAlSiO4", "space_group": "Pna2_1", "property": "Seebeck coefficient against doping and temperature", "of": {"carriers": "electrons"}, "method": {"name": "Boltzmann equation at a constant relaxation time, on HSE06's bands with spin–orbit coupling, as our own script fitted them to its levels and r²SCAN's", "program": "The DFT code and BoltzTraP2 26.3.1", "known_error": "In our only tests with gaps over 1 eV in r²SCAN, on three oxides and TiCoSb, whose gaps reach 2.2 eV, it fell short of all 14 measured coefficients, typically by a third. Our checks add no k-points between the lines that a note describes, so a value can occasionally be off by several times what they show, above all where many bands cross near an edge, as in a supercell."}, "notes": ["Each mass is that of one parabolic band with as many electrons and the same conductivity or Seebeck coefficient.", "The values without an axis are for grains of all orientations side by side.", "While one sign of carrier conducts, the coefficient depends on how the relaxation time changes with energy, and not on its length. The second set of values has scattering in proportion to the density of states, which in doped crystals missed measurements by more, nearly always falling short, and sometimes had the wrong sign.", "The highest power factor is sought among the dopings of 10¹⁷ to 10²¹ per cm³ that give the coefficient the carriers' own sign, and leave the Fermi level within 0.5 eV of the gap.", "Doping only moves the Fermi level in the static crystal's bands, which is crude at 10²¹ per cm³. Phonon drag and polarons are left out, and whether the crystal can be so doped or so heated isn't calculated.", "The remaining notes are on the crystal's structure and ground state.", "The gap in r²SCAN is typically 20 to 30% too narrow, by our tests."], "structure": {"cell": {"a": 8.936, "b": 9.446, "c": 5.436}, "sites": [["Cs", "4a", -0.0007, 0.2017, 0], ["Al", "4a", 0.1834, 0.4158, 0.4912], ["Si", "4a", 0.1899, 0.5846, 0.991], ["O", "4a", 0.0098, 0.5883, 0.9908], ["O", "4a", 0.2476, 0.2438, 0.4552], ["O", "4a", 0.2517, 0.487, 0.766], ["O", "4a", 0.2519, 0.5192, 0.2484]], "relaxed_in": "r²SCAN", "starting_structure": "a calculated one from the Materials Project"}, "values": {"net_doping_per_cm3": [1e+18, 1e+19, 1e+20, 1e+21], "seebeck_coefficient_microvolt_per_K": {"300 K": [-381, -194, -59, null], "600 K": [-473, -279, -109, null], "900 K": [-527, -330, -150, null]}, "seebeck_coefficient_with_scattering_by_density_of_states_microvolt_per_K": {"300 K": [-335, -152, -38, null], "600 K": [-425, -233, -75, null], "900 K": [-477, -282, -108, null]}, "seebeck_coefficient_by_axis_microvolt_per_K": {"a": {"300 K": [-382, -194, -59, null], "600 K": [-474, -279, -108, null], "900 K": [-526, -330, -149, null]}, "b": {"300 K": [-381, null, -59, null], "600 K": [-474, -279, -110, null], "900 K": [-527, -331, -150, null]}, "c": {"300 K": [-380, -193, -59, null], "600 K": [-473, -278, -110, null], "900 K": [-527, -331, -150, null]}}, "conductivity_over_relaxation_time_1e18_per_ohm_m_s": {"300 K": [0.066, 0.65, 6.3, null], "600 K": [0.064, 0.63, 6.1, null], "900 K": [0.062, 0.62, 6.0, null]}, "conductivity_over_relaxation_time_by_axis_1e18_per_ohm_m_s": {"a": {"300 K": [0.063, 0.63, 6.1, null], "600 K": [0.062, 0.61, 6.0, null], "900 K": [0.06, 0.6, 5.8, null]}, "b": {"300 K": [0.068, null, 6.5, null], "600 K": [0.066, 0.66, 6.4, null], "900 K": [0.064, 0.64, 6.2, null]}, "c": {"300 K": [0.066, 0.65, 6.2, null], "600 K": [0.064, 0.63, 6.1, null], "900 K": [0.062, 0.62, 6.0, null]}}, "fermi_level_above_the_conduction_band_bottom_eV": {"300 K": [-0.05, 0.02, 0.18, null], "600 K": [-0.15, -0.03, 0.17, null], "900 K": [-0.28, -0.1, 0.14, null]}, "conductivity_mass_in_electron_masses": {"300 K": [0.43, 0.43, 0.45, null], "600 K": [0.44, 0.44, 0.46, null], "900 K": [0.45, 0.46, 0.47, null]}, "seebeck_mass_in_electron_masses": {"300 K": [0.42, 0.42, 0.43, null], "600 K": [0.43, 0.43, 0.43, null], "900 K": [0.43, 0.43, 0.44, null]}, "highest_power_factor_over_relaxation_time_1e10_W_per_m_K2_s": {"300 K": 2.7, "600 K": 7.5, "900 K": 14}, "doping_at_that_power_factor_per_cm3": {"300 K": 3e+19, "600 K": 7e+19, "900 K": 1e+20}, "seebeck_coefficient_at_that_power_factor_microvolt_per_K": {"300 K": -125, "600 K": -136, "900 K": -137}, "gap_of_these_bands_eV": 6.4}, "ground_state": {"method": "r²SCAN", "program": "dft", "energy_above_hull_meV_per_atom": 0, "magnetic_order": "none"}, "notes_on_the_results": {"notes": ["The bands are r²SCAN's, corrected by a fit to HSE06's own levels at 36 k-points. Near the edges the fit misses a point that is left out of it by about 2 meV, on average.", "The bands have a gap of 6.40 eV, against a gap of 5.38 eV in r²SCAN with spin–orbit coupling.", "Within 0.3 eV of their bottom, the conduction bands have minima at Γ (one valley).", "The sums count the calculated bands' states within 1.2 eV of the band edges, with BoltzTraP2's limit on the Fermi function's argument (fd._FD_XMAX) set to 60. For the second set, our script finds the mean squared velocity at each energy in bins of 0.005 meV, on up to eight randomly shifted k-meshes.", "BoltzTraP2 interpolated the bands from 302 k-points that symmetry leaves distinct, and misses further points near the edges by about 1 meV. The crystal's lattice planes lie up to 9.4 Å apart, so each k-point near a band edge was put on a line of 12 across the zone, at right angles to those planes. As a check, the sums were repeated with lines of half as many, and with a Fourier series that is smoother from one line to the next, each time with other random shifts. That changes the given tables of Seebeck coefficients and conductivities by 5% or less, with a coefficient's size taken as at least 86 μV/K and at most 500. Any that it changes by over 5%, or doesn't give, is null, as is an axis's coefficient wherever its conductivity is. So is any mass or power factor that rests on one, or itself changes by over 10%, or whose best doping isn't settled.", "A Seebeck coefficient is also null where the Fermi level would lie over 0.5 eV beyond the gap, which wasn't calculated."]}, "run_times": {"this_property": ["r²SCAN+SOC single point with band energies, 4 runs (28 atoms, 24 k-points): from 12 s (bands at 6 k-points) to 2.9 min (bands at 85 k-points) on 16 vCPUs, summing to 4.8 min.", "Gaussian-process model of a hybrid's correction to the bands, 3 runs: 1 to 2 s each on 4 vCPUs (AMD EPYC), summing to 4 s.", "HSE06+SOC single point with band energies, 3 runs (28 atoms, 12 k-points, light settings): from 2.4 min (bands at 9 k-points) to 4.9 min (bands at 12 k-points) on 32 vCPUs (Intel Xeon), summing to 10 min.", "r²SCAN+SOC single point with band energies, 3 runs (28 atoms, 24 k-points, bands at 66 k-points): 2.3 to 9.3 min each on 16 vCPUs (Intel Xeon), summing to 15 min.", "BoltzTraP2, band interpolation and Boltzmann transport, 3 runs (28 atoms, 28 bands): from 19 s (203 irreducible k-points) to 26 s (302 irreducible k-points) on 4 vCPUs (AMD EPYC), summing to 65 s.", "BoltzTraP2, band interpolation and search for valleys (28 atoms, 28 bands, 110 irreducible k-points): 3 s on 4 vCPUs (AMD EPYC).", "Together these used 11 vCPU-hours."]}}